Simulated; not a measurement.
{"formula": "Ti5MnRh4", "space_group": "P4/mmm", "property": "orbital make-up of the electronic states", "method": {"name": "r²SCAN, with Löwdin's projections of the states", "program": "our DFT code", "known_error": "In our tests on 61 crystals, our DFT code and VASP agreed within 0.05 eV on a centre and 1 point on a share nine times in ten, but another choice of orbitals often changes a share by 10 to 60% of itself, and typically moves a centre by 0.1 eV, or by 0.3 for an early metal's d and 0.7 for a metal's p."}, "notes": ["Our DFT code projects the states on free atoms' orbitals, made orthogonal by Löwdin's method, and our own script averages over energy, so counts and shares are approximate.", "A shell's centre is the mean energy of the middle 80% of its filled states, over all its element's atoms, and its marks are the means around their 10% and 90% points. Its count includes its share of the bonds, so a formally empty shell has one too.", "Energies are from the Fermi level, and states are counted down to −12 eV, or −17 for Ti 3d. A shell may have gaps between its marks, so its centre is a mean and needn't be a level. Weight in a distant band can pull a mark far out, and the centre too.", "Densities of states are of both spins, and are converged to about 5%, except beside narrow peaks and in dips. Those at the Fermi level are averaged over about 0.1 eV, so beside a steep edge they take in its tail.", "The rest of the states lies in shells that aren't named, such as most elements' outer s, or in no orbital, as between the atoms. Most metals' empty p shells aren't projected on, so their neighbours' counts and shares take in part of that weight.", "The remaining notes are on the crystal's structure and ground state.", "r²SCAN can give a metal moments that are too large, or that the real one lacks, and can choose the wrong order."], "caution": "The crystal's structure or ground state is in some doubt; see the notes after the results.", "values": {"filled_shells": {"Ti 3d": {"electrons_per_atom": 2.8, "centre_eV": -2.57, "lower_mark_eV": -4.7, "upper_mark_eV": -0.5}, "Mn 3d": {"electrons_per_atom": 6.0, "centre_eV": -1.73, "lower_mark_eV": -3.1, "upper_mark_eV": -0.8}, "Rh 4d": {"electrons_per_atom": 8.3, "centre_eV": -3.52, "lower_mark_eV": -4.9, "upper_mark_eV": -1.9}}, "states_at_the_fermi_level_per_eV_per_atom": 0.48, "mean_states_per_eV_per_atom_in_ranges_from_the_fermi_level": {"−1.5 to 0 eV": 0.67, "−0.3 to 0 eV": 0.54, "0 to 0.3 eV": 0.78, "0 to 1.5 eV": 1.45}, "shares_at_the_fermi_level_percent": {"Ti 3d": 63, "Rh 4d": 25, "Mn 3d": 3, "the rest": 10}, "states_at_the_fermi_level_per_eV_per_atom_of_its_element": {"Ti 3d": 0.6, "Mn 3d": 0.13, "Rh 4d": 0.3}}, "structure": {"cell": {"a": 2.983, "c": 16.179}, "sites": [["Ti", "1a", 0, 0, 0], ["Ti", "2g", 0, 0, 0.2087], ["Ti", "2g", 0, 0, 0.4119], ["Mn", "1d", 0.5, 0.5, 0.5], ["Rh", "2h", 0.5, 0.5, 0.1128], ["Rh", "2h", 0.5, 0.5, 0.3092]], "relaxed_in": "r²SCAN", "starting_structure": "a calculated one from the Alexandria database"}, "ground_state": {"method": "r²SCAN", "program": "our DFT code", "energy_above_hull_meV_per_atom": 19, "magnetic_order": "antiferromagnetic", "kind_of_order_is_decided_in_this_method": false}, "notes_on_the_results": {"notes": ["Within 1.5 eV of the Fermi level the density of states, per eV and atom and averaged over about 0.1 eV, is highest (2.24) at +1.35 eV. Within 1.5 eV of the Fermi level it is lowest (0.45) at −0.05 eV.", "The remaining notes are on the crystal's structure and ground state.", "The magnetic order is undecided, since the lowest states are too close to rank with confidence."]}, "run_times": {"this_property": ["Our DFT code, r²SCAN single point with density of states (20 atoms, 432 k-points, 1,452-point k-mesh for the density of states, spin-polarised): 94 s on 16 vCPUs (AMD EPYC)."]}}